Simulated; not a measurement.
{"formula": "Ag2Au3In2", "space_group": "C2/m", "property": "optical response and colour of a metal", "method": {"name": "r²SCAN", "program": "dft", "known_error": "In our tests on 21 metals, its reflectance near 633 nm missed the measured one by 4 percentage points in the median, but by 19 to 28 in copper, TiN and AuAl₂, and in an earlier test by 38 in VN."}, "notes": ["The spectrum is that of independent particles, without local fields or spin–orbit coupling. The free electrons' damping isn't calculated, but taken as 0.1 eV. The transitions between bands are smeared by 0.1 eV, and their lifetimes, which would smooth peaks and dips, are left out.", "A reflectance is a flat surface's at normal incidence, and the colour is that of its mirror reflection in daylight. They and ε are means over polarisations. The film is free-standing and has that mean ε, and the sunlight is AM1.5G. The sphere is far smaller than the wavelength, and a value for a range is a mean over photon energy.", "r²SCAN puts the filled d bands of Ag and Au too high, so any transitions from them begin too low, in a true metal by some tenths of an eV.", "The lowest plasmon is taken as the first energy at which ε₁ rises through zero with an ε₂ under 2, or under 5 if that zero is sharp."], "structure": {"cell": {"a": 9.278, "b": 4.204, "c": 6.778, "beta": 98.74}, "sites": [["Ag", "4i", 0.1418, 0, 0.4296], ["Au", "2a", 0, 0, 0], ["Au", "4i", 0.2837, 0, 0.8436], ["In", "4i", 0.4247, 0, 0.2685]], "relaxed_in": "r²SCAN", "starting_structure": "a calculated one from the Alexandria database"}, "values": {"unscreened_plasma_energy_of_free_electrons_eV": 7.68, "least_unscreened_plasma_energy_over_polarisations_eV": 7.36, "polarisation_of_plasmon_and_onset": "none, as they are those of the mean ε", "lowest_plasmon_eV": null, "interband_onset_eV": null, "reflectance_percent": {"450 nm": 73, "550 nm": 76, "633 nm": 79, "650 nm": 80}, "permittivity_at_633_nm": {"ε1": -20, "ε2": 14}, "interband_ε2": {"0.5 eV": 72, "0.75 eV": 47, "1 eV": 30, "1.25 eV": 24, "1.5 eV": 21, "2 eV": 12, "3 eV": 5.6, "5 eV": 3.8}, "plasmonic_quality_−ε1/ε2_at_633_nm": 1.5, "colour_CIELAB": {"L*": 90, "a*": 1, "b*": 3, "C*": 3}, "sunlight_absorbed_by_an_opaque_piece_percent": 19, "daylight_through_a_10_nm_film_percent": 27, "width_of_hyperbolic_range_eV": 0.0, "absorption_of_a_small_sphere_in_water_um2_per_um3": {"400 to 700 nm": 16, "700 to 1350 nm": 2.3}, "mean_interband_ε2_from_800_to_2500_nm": 36}, "ground_state": {"method": "r²SCAN", "program": "dft", "energy_above_hull_meV_per_atom": 71, "magnetic_order": "none"}, "notes_on_the_results": {"notes": ["The free electrons' plasma energy is 7.68 eV (7.9 nearly perpendicular to the ac plane, 7.8 at 29° from a and 7.4 at 20° from c). The mean ε₁ first rises through zero at 9.04 eV, but with an ε₂ of 2.2 that is too damped to count as a plasmon. With such a loss a zero counts only if its width is under a fifth of its energy, and this one's width is more than that energy. The mean ε has no plasmon up to 22 eV.", "The mean ε₂ of the transitions between bands is already over 1 at 0.3 eV, the lowest energy that is looked at, so no onset is given.", "At 633 nm, depending on the polarisation, the reflectance runs from 78 to 82%, a contrast of 4 points.", "The absorption of a small sphere of it in water has no strong, clear peak between 0.5 and 5 eV, but rises to 103 μm² per μm³ by 5 eV. The sphere's plasmon needs ε₁ near −3.5 and a small ε₂.", "The remaining notes are on the crystal's structure and ground state.", "The crystal's relaxation began in space group P-1 with 7 atoms in the primitive cell, and ended within 0.03 Å of the higher symmetry of space group C2/m."]}, "run_times": {"this_property": ["r²SCAN single point with independent-particle optics (7 atoms, 480 k-points, 120-point k-mesh for the optics, 101 bands, k·p interpolation between the k-points): 50 s on 16 vCPUs (AMD EPYC)."]}}